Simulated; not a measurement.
{"material": "In₀.₅₆₂₅Al₀.₄₃₇₅P/Zn₀.₅Cd₀.₅S on Ge(110)", "family": "junctions between semiconductors of different families", "design": {"substrate": "Ge", "face": "110", "first": "In0.5625Al0.4375P", "second": "Zn0.5Cd0.5S"}, "junction": "In₀.₅₆₂₅Al₀.₄₃₇₅P/Zn₀.₅Cd₀.₅S on Ge(110)", "substrate": "Ge", "face": "110", "method": "VASP 6.6.1. Each layer is strained to the substrate's lattice and relaxed in r²SCAN+rVV10. Its band edges are HSE06's, plus the shift that spin–orbit coupling gives the valence edge in r²SCAN. A superlattice of the two, relaxed in r²SCAN, lines them up. An alloy's conduction edge is the centre of its lowest unfolded valley. In the first layer, high levels have a lower weight in that centre, which falls to nothing between 1.2 and 1.6 eV above the mean energy of the lower half of the valley's weight. In both layers, the small cell gives only each valley's mean over its equivalent points, which is split as the same strain splits it in the parent crystals, by their HSE06 runs. A parent with no gap, or with no run under this sign of strain, takes a similar crystal's splitting. An alloy's valence edge comes from the centre of its cell's three top levels, split again by the standard three-band formula, with its parents' calculated splitting under this strain and the cell's own strength of spin–orbit coupling.", "check_against_measurements": {"summary": "Against 14 measured junctions between families, the barrier for holes missed by 0.38 eV on average and by up to 0.75. Ten have germanium or its tin alloy as one side, six of them from one laboratory, and all ten steps came out too large in size. Only two join a III–V to a II–VI, and both came out about 0.2 eV too small. The other two, with silicon and copper chloride, came out 0.6 eV too small, and silicon-rich layers were left out of these rules after that was seen. Ten were measured on (001), where the offset depends on the interface's make-up, and all were calculated on (110). Barriers for electrons missed by 0.34 on average, their changes were no better than predicting none, and the gaps weren't scored.", "properties": {"barrier for holes": {"bar": "missed, with values 0.38 eV off on average against a bar of 0.34, though its error in a change is 0.17 where predicting no change has 0.49", "least_change_taken_as_resolved": "0.65 eV"}}, "failed": {"barrier for electrons": "an error in a change of 0.34 eV, against a bar of 0.17 and 0.33 for predicting no change"}}, "limits": "The atoms are at rest and the interfaces abrupt. Each layer is taken as coherent and uniform, whether or not it could be grown so. This method's gaps are mostly too small, by up to about 0.3 eV in cubic III–V compounds, 0.5 in cubic II–VI ones and 0.9 in ZnO, so it can close a narrow gap that is really open. Real interfaces between families mix and dope each other, which is left out. Against the centre of the top levels in cells of 256 atoms, in r²SCAN without spin–orbit coupling, an alloy's valence edge was mostly within 0.04 eV, but up to 0.12 too low in alloys of very unlike anions, whose highest, partly localised level lay up to 0.18 above it. The small cell also mixes the valleys, so the conduction edge can lie 0.3 eV or more above the cell's lowest level, and is then uncertain by about 0.1. The check against measurements was made without the lower weight of high levels or the parents' splitting of the valleys, so it doesn't test those steps.", "definition": "A barrier is the step in energy that a carrier meets in passing from the first layer into the second, as the mean of the superlattice's two interfaces. For electrons it is the second layer's conduction edge less the first's, and for holes the first layer's valence edge less the second's.", "barriers_eV": {"HSE06": {"electrons": -0.532, "holes": 0.903}, "HSE06 with spin–orbit coupling": {"electrons": -0.532, "holes": 0.912}}, "alignment_as_calculated": "of type II, with electrons in the second layer and holes in the first, whose edges lie 1.63 eV apart, though its smaller barrier is near enough to zero for the method's error to change the type", "first_layer": {"material": "In0.5625Al0.4375P", "cell": "one special quasirandom structure of 32 atoms", "unstrained_a_by_Vegards_law_A": 5.701, "mean_strain_in_plane_percent": -0.89, "strain_along_growth_axis_percent": 0.34, "mean_tensile_stress_in_plane_GPa": -1.2, "mean_bond_lengths_A": {"Al–P": 2.373, "In–P": 2.527}, "band_gap_eV": {"HSE06": 2.18, "HSE06 with spin–orbit coupling": 2.164}, "HSE06_valleys_above_conduction_edge_eV": {"X": [0.07, 0.07, 0.0], "Δ": [0.17, 0.17, 0.11], "Γ": [0.3], "L": [0.59, 0.59, 0.45, 0.45]}, "splitting_of_top_two_valence_bands_from_its_parents_under_this_strain_eV": 0.046, "small_cells_own_highest_level_above_the_valence_edge_eV": 0.007, "structure_before_relaxing": {"cell_A": [[7.99, 0.0, 0.0], [0.0, 11.3, 0.0], [0.0, 0.0, 8.106]], "symbols": ["In", "P", "In", "P", "In", "P", "Al", "P", "In", "P", "In", "P", "In", "P", "In", "P", "In", "P", "Al", "P", "Al", "P", "Al", "P", "Al", "P", "In", "P", "Al", "P", "Al", "P"], "positions_A": [[0.0, 0.0, 1.013], [0.0, 1.412, 3.04], [1.998, 2.825, 3.04], [1.998, 4.238, 1.013], [0.0, 0.0, 5.066], [0.0, 1.412, 7.093], [1.998, 2.825, 7.093], [1.998, 4.238, 5.066], [0.0, 5.65, 1.013], [0.0, 7.062, 3.04], [1.998, 8.475, 3.04], [1.998, 9.888, 1.013], [0.0, 5.65, 5.066], [0.0, 7.062, 7.093], [1.998, 8.475, 7.093], [1.998, 9.888, 5.066], [3.995, 0.0, 1.013], [3.995, 1.412, 3.04], [5.993, 2.825, 3.04], [5.993, 4.238, 1.013], [3.995, 0.0, 5.066], [3.995, 1.412, 7.093], [5.993, 2.825, 7.093], [5.993, 4.238, 5.066], [3.995, 5.65, 1.013], [3.995, 7.062, 3.04], [5.993, 8.475, 3.04], [5.993, 9.888, 1.013], [3.995, 5.65, 5.066], [3.995, 7.062, 7.093], [5.993, 8.475, 7.093], [5.993, 9.888, 5.066]]}, "structure_after_relaxing": {"cell_A": [[7.99, 0.0, 0.0], [0.0, 11.3, 0.0], [0.0, 0.0, 8.09]], "symbols": ["In", "P", "In", "P", "In", "P", "Al", "P", "In", "P", "In", "P", "In", "P", "In", "P", "In", "P", "Al", "P", "Al", "P", "Al", "P", "Al", "P", "In", "P", "Al", "P", "Al", "P"], "positions_A": [[-0.042, 0.067, 0.974], [-0.105, 1.527, 3.033], [2.051, 2.861, 3.05], [2.104, 4.23, 0.9], [-0.038, 0.062, 5.092], [-0.0, 1.64, 7.076], [2.046, 2.861, 7.063], [2.095, 4.258, 5.169], [-0.038, 5.597, 0.971], [0.003, 7.029, 3.04], [2.06, 8.453, 3.057], [2.003, 9.911, 1.014], [-0.037, 5.602, 5.091], [-0.102, 7.146, 7.067], [2.058, 8.454, 7.06], [2.103, 9.998, 5.058], [4.028, 0.067, 0.977], [4.109, 1.384, 3.135], [5.944, 2.849, 3.05], [5.877, 4.116, 1.01], [4.027, 0.049, 5.09], [3.996, 1.498, 6.975], [5.945, 2.856, 7.062], [5.891, 4.143, 5.056], [4.028, 5.594, 0.98], [3.999, 6.825, 3.035], [5.936, 8.456, 3.055], [5.977, 9.794, 0.903], [4.03, 5.599, 5.087], [4.112, 6.941, 7.078], [5.943, 8.451, 7.064], [5.879, 9.882, 5.172]]}}, "second_layer": {"material": "Zn0.5Cd0.5S", "cell": "one special quasirandom structure of 32 atoms", "unstrained_a_by_Vegards_law_A": 5.617, "mean_strain_in_plane_percent": 0.59, "strain_along_growth_axis_percent": -0.7, "mean_tensile_stress_in_plane_GPa": 0.8, "mean_bond_lengths_A": {"Cd–S": 2.531, "Zn–S": 2.349}, "band_gap_eV": {"HSE06": 2.552, "HSE06 with spin–orbit coupling": 2.544}, "HSE06_valleys_above_conduction_edge_eV": {"Γ": [0.0], "L": [1.6, 1.6, 1.67, 1.67], "X": [1.8, 1.8, 1.81], "Δ": [1.94, 1.94, 1.94]}, "splitting_of_top_two_valence_bands_from_its_parents_under_this_strain_eV": 0.042, "small_cells_own_highest_level_above_the_valence_edge_eV": 0.023, "structure_before_relaxing": {"cell_A": [[7.99, 0.0, 0.0], [0.0, 11.3, 0.0], [0.0, 0.0, 7.916]], "symbols": ["Zn", "S", "Zn", "S", "Cd", "S", "Zn", "S", "Zn", "S", "Zn", "S", "Zn", "S", "Cd", "S", "Cd", "S", "Zn", "S", "Cd", "S", "Cd", "S", "Zn", "S", "Cd", "S", "Cd", "S", "Cd", "S"], "positions_A": [[0.0, 0.0, 0.989], [0.0, 1.412, 2.968], [1.998, 2.825, 2.968], [1.998, 4.238, 0.989], [0.0, 0.0, 4.947], [0.0, 1.412, 6.926], [1.998, 2.825, 6.926], [1.998, 4.238, 4.947], [0.0, 5.65, 0.989], [0.0, 7.062, 2.968], [1.998, 8.475, 2.968], [1.998, 9.888, 0.989], [0.0, 5.65, 4.947], [0.0, 7.062, 6.926], [1.998, 8.475, 6.926], [1.998, 9.888, 4.947], [3.995, 0.0, 0.989], [3.995, 1.412, 2.968], [5.993, 2.825, 2.968], [5.993, 4.238, 0.989], [3.995, 0.0, 4.947], [3.995, 1.412, 6.926], [5.993, 2.825, 6.926], [5.993, 4.238, 4.947], [3.995, 5.65, 0.989], [3.995, 7.062, 2.968], [5.993, 8.475, 2.968], [5.993, 9.888, 0.989], [3.995, 5.65, 4.947], [3.995, 7.062, 6.926], [5.993, 8.475, 6.926], [5.993, 9.888, 4.947]]}, "structure_after_relaxing": {"cell_A": [[7.99, 0.0, 0.0], [0.0, 11.3, 0.0], [0.0, 0.0, 7.888]], "symbols": ["Zn", "S", "Zn", "S", "Cd", "S", "Zn", "S", "Zn", "S", "Zn", "S", "Zn", "S", "Cd", "S", "Cd", "S", "Zn", "S", "Cd", "S", "Cd", "S", "Zn", "S", "Cd", "S", "Cd", "S", "Cd", "S"], "positions_A": [[0.034, 0.069, 1.029], [0.001, 1.567, 2.832], [1.963, 2.89, 2.917], [1.997, 4.248, 0.99], [0.044, 0.075, 4.883], [0.133, 1.432, 7.022], [1.964, 2.885, 6.948], [1.869, 4.111, 4.931], [0.038, 5.576, 1.024], [0.129, 6.924, 2.957], [1.957, 8.4, 2.919], [1.863, 9.894, 1.113], [0.039, 5.563, 4.888], [0.004, 6.787, 6.899], [1.952, 8.403, 6.949], [1.992, 9.755, 4.812], [3.946, 0.049, 1.03], [3.997, 1.698, 2.951], [6.03, 2.898, 2.915], [5.991, 4.376, 1.11], [3.944, 0.063, 4.879], [3.879, 1.567, 6.901], [6.043, 2.886, 6.948], [6.112, 4.243, 4.812], [3.956, 5.586, 1.026], [3.873, 7.059, 2.833], [6.04, 8.384, 2.914], [6.113, 10.033, 0.991], [3.947, 5.565, 4.882], [3.997, 6.922, 7.016], [6.044, 8.395, 6.951], [5.991, 9.896, 4.931]]}}, "superlattice_before_relaxing": {"cell_A": [[7.99, 0.0, 0.0], [0.0, 11.3, 0.0], [0.0, 0.0, 31.956]], "symbols": ["In", "P", "In", "P", "In", "P", "Al", "P", "In", "P", "In", "P", "In", "P", "In", "P", "In", "P", "Al", "P", "Al", "P", "Al", "P", "Al", "P", "In", "P", "Al", "P", "Al", "P", "In", "P", "In", "P", "In", "P", "Al", "P", "In", "P", "In", "P", "In", "P", "In", "P", "In", "P", "Al", "P", "Al", "P", "Al", "P", "Al", "P", "In", "P", "Al", "P", "Al", "P", "Zn", "S", "Zn", "S", "Cd", "S", "Zn", "S", "Zn", "S", "Zn", "S", "Zn", "S", "Cd", "S", "Cd", "S", "Zn", "S", "Cd", "S", "Cd", "S", "Zn", "S", "Cd", "S", "Cd", "S", "Cd", "S", "Zn", "S", "Zn", "S", "Cd", "S", "Zn", "S", "Zn", "S", "Zn", "S", "Zn", "S", "Cd", "S", "Cd", "S", "Zn", "S", "Cd", "S", "Cd", "S", "Zn", "S", "Cd", "S", "Cd", "S", "Cd", "S"], "positions_A": [[7.949, 0.067, 0.974], [7.885, 1.527, 3.033], [2.051, 2.861, 3.05], [2.104, 4.23, 0.9], [7.952, 0.062, 5.092], [7.99, 1.64, 7.076], [2.046, 2.861, 7.063], [2.095, 4.258, 5.169], [7.952, 5.597, 0.971], [0.003, 7.029, 3.04], [2.06, 8.453, 3.057], [2.003, 9.911, 1.014], [7.953, 5.602, 5.091], [7.888, 7.146, 7.067], [2.058, 8.454, 7.06], [2.103, 9.998, 5.058], [4.028, 0.067, 0.977], [4.109, 1.384, 3.135], [5.944, 2.849, 3.05], [5.877, 4.116, 1.01], [4.027, 0.049, 5.09], [3.996, 1.498, 6.975], [5.945, 2.856, 7.062], [5.891, 4.143, 5.056], [4.028, 5.594, 0.98], [3.999, 6.825, 3.035], [5.936, 8.456, 3.055], [5.977, 9.794, 0.903], [4.03, 5.599, 5.087], [4.112, 6.941, 7.078], [5.943, 8.451, 7.064], [5.879, 9.882, 5.172], [7.949, 0.067, 9.064], [7.885, 1.527, 11.124], [2.051, 2.861, 11.14], [2.104, 4.23, 8.99], [7.952, 0.062, 13.182], [7.99, 1.64, 15.167], [2.046, 2.861, 15.153], [2.095, 4.258, 13.26], [7.952, 5.597, 9.062], [0.003, 7.029, 11.13], [2.06, 8.453, 11.147], [2.003, 9.911, 9.105], [7.953, 5.602, 13.181], [7.888, 7.146, 15.157], [2.058, 8.454, 15.15], [2.103, 9.998, 13.148], [4.028, 0.067, 9.067], [4.109, 1.384, 11.226], [5.944, 2.849, 11.14], [5.877, 4.116, 9.1], [4.027, 0.049, 13.18], [3.996, 1.498, 15.065], [5.945, 2.856, 15.152], [5.891, 4.143, 13.146], [4.028, 5.594, 9.07], [3.999, 6.825, 11.125], [5.936, 8.456, 11.146], [5.977, 9.794, 8.994], [4.03, 5.599, 13.177], [4.112, 6.941, 15.168], [5.943, 8.451, 15.154], [5.879, 9.882, 13.262], [0.034, 0.069, 17.21], [0.001, 1.567, 19.012], [1.963, 2.89, 19.097], [1.997, 4.248, 17.17], [0.044, 0.075, 21.064], [0.133, 1.432, 23.202], [1.964, 2.885, 23.129], [1.869, 4.111, 21.112], [0.038, 5.576, 17.205], [0.129, 6.924, 19.138], [1.957, 8.4, 19.099], [1.863, 9.894, 17.294], [0.039, 5.563, 21.069], [0.004, 6.787, 23.079], [1.952, 8.403, 23.129], [1.992, 9.755, 20.993], [3.946, 0.049, 17.21], [3.997, 1.698, 19.131], [6.03, 2.898, 19.095], [5.991, 4.376, 17.29], [3.944, 0.063, 21.059], [3.879, 1.567, 23.082], [6.043, 2.886, 23.129], [6.112, 4.243, 20.993], [3.956, 5.586, 17.206], [3.873, 7.059, 19.014], [6.04, 8.384, 19.095], [6.113, 10.033, 17.171], [3.947, 5.565, 21.063], [3.997, 6.922, 23.196], [6.044, 8.395, 23.132], [5.991, 9.896, 21.112], [0.034, 0.069, 25.098], [0.001, 1.567, 26.9], [1.963, 2.89, 26.985], [1.997, 4.248, 25.058], [0.044, 0.075, 28.952], [0.133, 1.432, 31.09], [1.964, 2.885, 31.017], [1.869, 4.111, 28.999], [0.038, 5.576, 25.093], [0.129, 6.924, 27.025], [1.957, 8.4, 26.987], [1.863, 9.894, 25.182], [0.039, 5.563, 28.956], [0.004, 6.787, 30.967], [1.952, 8.403, 31.017], [1.992, 9.755, 28.881], [3.946, 0.049, 25.098], [3.997, 1.698, 27.019], [6.03, 2.898, 26.983], [5.991, 4.376, 25.178], [3.944, 0.063, 28.947], [3.879, 1.567, 30.97], [6.043, 2.886, 31.017], [6.112, 4.243, 28.88], [3.956, 5.586, 25.094], [3.873, 7.059, 26.902], [6.04, 8.384, 26.983], [6.113, 10.033, 25.059], [3.947, 5.565, 28.95], [3.997, 6.922, 31.084], [6.044, 8.395, 31.019], [5.991, 9.896, 29.0]]}, "superlattice_after_relaxing": {"cell_A": [[7.99, 0.0, 0.0], [0.0, 11.3, 0.0], [0.0, 0.0, 31.956]], "symbols": ["In", "P", "In", "P", "In", "P", "Al", "P", "In", "P", "In", "P", "In", "P", "In", "P", "In", "P", "Al", "P", "Al", "P", "Al", "P", "Al", "P", "In", "P", "Al", "P", "Al", "P", "In", "P", "In", "P", "In", "P", "Al", "P", "In", "P", "In", "P", "In", "P", "In", "P", "In", "P", "Al", "P", "Al", "P", "Al", "P", "Al", "P", "In", "P", "Al", "P", "Al", "P", "Zn", "S", "Zn", "S", "Cd", "S", "Zn", "S", "Zn", "S", "Zn", "S", "Zn", "S", "Cd", "S", "Cd", "S", "Zn", "S", "Cd", "S", "Cd", "S", "Zn", "S", "Cd", "S", "Cd", "S", "Cd", "S", "Zn", "S", "Zn", "S", "Cd", "S", "Zn", "S", "Zn", "S", "Zn", "S", "Zn", "S", "Cd", "S", "Cd", "S", "Zn", "S", "Cd", "S", "Cd", "S", "Zn", "S", "Cd", "S", "Cd", "S", "Cd", "S"], "positions_A": [[7.983, 0.084, 1.13], [7.891, 1.625, 3.111], [2.055, 2.95, 3.135], [2.102, 4.228, 0.949], [7.945, 0.142, 5.164], [7.987, 1.723, 7.145], [2.037, 2.951, 7.136], [2.087, 4.354, 5.246], [7.989, 5.582, 1.085], [-0.004, 7.144, 3.058], [2.057, 8.562, 3.118], [1.995, 9.913, 1.004], [7.946, 5.7, 5.119], [7.885, 7.222, 7.121], [2.053, 8.531, 7.131], [2.095, 10.085, 5.133], [3.988, 0.09, 1.102], [4.1, 1.463, 3.216], [5.938, 2.931, 3.17], [5.869, 4.237, 1.211], [4.019, 0.132, 5.171], [3.992, 1.593, 7.041], [5.947, 2.943, 7.15], [5.887, 4.232, 5.158], [3.979, 5.611, 1.13], [3.976, 6.92, 3.125], [5.914, 8.555, 3.145], [5.982, 9.912, 1.024], [4.023, 5.687, 5.166], [4.111, 7.029, 7.146], [5.945, 8.533, 7.146], [5.871, 9.967, 5.264], [7.953, 0.148, 9.131], [7.893, 1.617, 11.182], [2.06, 2.947, 11.222], [2.104, 4.311, 9.066], [7.956, 0.158, 13.239], [8.003, 1.629, 15.29], [2.018, 2.901, 15.198], [2.095, 4.35, 13.344], [7.956, 5.683, 9.131], [0.008, 7.118, 11.205], [2.067, 8.543, 11.226], [2.004, 9.99, 9.175], [7.954, 5.698, 13.264], [7.887, 7.136, 15.328], [2.022, 8.469, 15.167], [2.105, 10.094, 13.235], [4.025, 0.151, 9.122], [4.115, 1.462, 11.276], [5.949, 2.93, 11.201], [5.878, 4.206, 9.174], [4.038, 0.148, 13.242], [4.0, 1.603, 15.097], [5.99, 2.893, 15.168], [5.904, 4.223, 13.199], [4.025, 5.676, 9.125], [4.0, 6.907, 11.164], [5.938, 8.538, 11.21], [5.977, 9.88, 9.066], [4.039, 5.689, 13.21], [4.126, 7.061, 15.148], [5.995, 8.52, 15.19], [5.894, 9.968, 13.319], [0.022, 0.081, 17.049], [-0.004, 1.482, 18.959], [1.962, 2.81, 19.037], [2.014, 4.229, 17.107], [0.048, -0.017, 21.0], [0.127, 1.345, 23.133], [1.967, 2.787, 23.067], [1.87, 4.021, 21.051], [0.015, 5.61, 17.095], [0.134, 6.822, 19.118], [1.962, 8.305, 19.037], [1.876, 9.882, 17.285], [0.038, 5.468, 21.03], [-0.002, 6.701, 23.022], [1.955, 8.309, 23.066], [1.997, 9.66, 20.93], [3.964, 0.054, 17.055], [3.998, 1.62, 19.068], [6.029, 2.813, 18.979], [5.992, 4.236, 17.074], [3.944, -0.025, 20.987], [3.879, 1.469, 23.02], [6.035, 2.8, 23.027], [6.107, 4.16, 20.877], [3.998, 5.623, 16.987], [3.879, 6.955, 18.92], [6.047, 8.272, 19.001], [6.101, 9.9, 17.031], [3.942, 5.482, 20.987], [4.001, 6.828, 23.132], [6.04, 8.318, 23.041], [5.992, 9.804, 21.003], [0.032, -0.014, 25.031], [0.001, 1.48, 26.837], [1.966, 2.805, 26.917], [1.999, 4.155, 24.987], [0.044, -0.03, 28.882], [0.108, 1.447, 30.954], [1.983, 2.869, 31.001], [1.877, 4.027, 28.926], [0.033, 5.475, 25.02], [0.128, 6.832, 26.933], [1.962, 8.302, 26.907], [1.865, 9.808, 25.109], [0.036, 5.462, 28.849], [-0.004, 6.784, 30.788], [1.971, 8.384, 30.989], [1.998, 9.656, 28.793], [3.95, -0.037, 25.05], [3.996, 1.604, 26.981], [6.026, 2.81, 26.921], [5.99, 4.27, 25.098], [3.945, -0.038, 28.911], [3.877, 1.47, 30.945], [5.999, 2.903, 31.046], [6.105, 4.151, 28.826], [3.961, 5.49, 25.034], [3.876, 6.953, 26.862], [6.039, 8.289, 26.912], [6.113, 9.941, 24.984], [3.95, 5.472, 28.934], [4.008, 6.813, 31.129], [6.029, 8.383, 31.022], [5.988, 9.797, 28.929]]}, "run_times": ["r²SCAN+rVV10 relaxation of a strained layer in VASP, 2 runs (32 atoms): 1,240 to 4,004 s each on 16 vCPUs (AMD EPYC).", "r²SCAN and HSE06 levels of a strained layer in VASP, 2 runs (32 atoms): 1,148 to 1,584 s each on 16 vCPUs (AMD EPYC).", "r²SCAN levels of a strained layer, without and with spin–orbit coupling, in VASP, 2 runs (32 atoms): 565 to 698 s each on 16 vCPUs (AMD EPYC).", "r²SCAN relaxation of the superlattice in VASP (128 atoms): 2,522 s on 60 vCPUs (Intel Xeon)."]}